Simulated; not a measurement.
{"formula": "KSbSe2", "space_group": "P-1", "property": "formation and cohesive energy", "units": {"formation energy": "eV per atom", "cohesive energy": "eV per atom"}, "notes": ["The measured volume is a single paper's, mostly at room temperature, and other papers' can differ from it by 1 or 2%.", "These energies are for 0 K, without zero-point motion, and without spin–orbit coupling unless their method names it.", "The starting structure is a measured one from the Crystallography Open Database, with 16 atoms in the primitive cell.", "A method without structure_from relaxed the crystal itself. Its time sums all of its runs on this crystal, with any search of magnetic orders. A method with structure_from starts from that ground state, whose runs its time leaves out, and so does one with relaxed_again_from, which then relaxes the crystal by its own method. Runs on elements and free atoms, which many crystals share, are mostly left out too. Machines differ, so like runs' times can differ severalfold. K-points are counted before symmetry."], "calculated": {"the local density approximation": [{"method": "LDA", "program": "our DFT code", "notes": ["Its PAW files were made for PBE, and in tests two programs' LDA formation energies typically differed by 0.01 eV per atom, and by 0.02 in oxides."], "values": {"formation energy": -0.68}, "volume_above_measured_percent": -7.8, "vCPU_hours": 0.32, "longest_run": "Our DFT code, LDA single point with band energies (16 atoms, 24 k-points, bands at 60 k-points): 22 s on 16 vCPUs (Intel Xeon)"}], "GGAs": [{"method": "AM05", "program": "VASP 6.6.1", "values": {"formation energy": -0.68}, "volume_above_measured_percent": 10.0}, {"method": "BLYP", "program": "our DFT code", "values": {"formation energy": -0.751}, "volume_above_measured_percent": 23.4, "vCPU_hours": 0.28, "longest_run": "Our DFT code, BLYP single point with band energies (16 atoms, 16 k-points, bands at 95 k-points): 20 s on 16 vCPUs (Intel Xeon)"}, {"method": "PBE", "program": "VASP 6.6.1", "values": {"formation energy": -0.707}, "volume_above_measured_percent": 13.3}, {"method": "PBE", "program": "our DFT code", "values": {"formation energy": -0.71}, "volume_above_measured_percent": 13.4, "vCPU_hours": 0.35, "longest_run": "Our DFT code, PBE single point (16 atoms, 24 k-points, spin-polarised): 47 s on 4 vCPUs (Intel Xeon)"}, {"method": "PBEsol", "program": "our DFT code", "values": {"formation energy": -0.67}, "volume_above_measured_percent": -1.5, "vCPU_hours": 0.3, "longest_run": "Our DFT code, PBEsol single point (16 atoms, 24 k-points, spin-polarised): 19 s on 4 vCPUs (AMD EPYC)"}, {"method": "PBEsol", "program": "VASP 6.6.1", "values": {"formation energy": -0.666}, "volume_above_measured_percent": -1.4}, {"method": "revPBE", "program": "our DFT code", "values": {"formation energy": -0.695}, "volume_above_measured_percent": 23.3, "vCPU_hours": 0.25, "longest_run": "Our DFT code, revPBE single point (16 atoms, 24 k-points, spin-polarised): 19 s on 4 vCPUs (AMD EPYC)"}, {"method": "RPBE", "program": "our DFT code", "values": {"formation energy": -0.696}, "volume_above_measured_percent": 25.5, "vCPU_hours": 0.46, "longest_run": "Our DFT code, RPBE single point with band energies (16 atoms, 16 k-points, bands at 95 k-points): 37 s on 16 vCPUs (Intel Xeon)"}], "GGAs with dispersion forces": [{"method": "BEEF-vdW", "program": "VASP 6.6.1", "values": {"formation energy": -0.739}, "volume_above_measured_percent": 15.7}, {"method": "optB86b-vdW", "program": "VASP 6.6.1", "values": {"formation energy": -0.714}, "volume_above_measured_percent": -0.6}, {"method": "optB88-vdW", "program": "VASP 6.6.1", "values": {"formation energy": -0.743}, "volume_above_measured_percent": 1.4}, {"method": "PBE+D3", "program": "our DFT code", "values": {"formation energy": -0.702}, "volume_above_measured_percent": -2.4, "vCPU_hours": 0.28, "longest_run": "Our DFT code, PBE+D3 single point (16 atoms, 24 k-points, spin-polarised): 19 s on 4 vCPUs (AMD EPYC)"}, {"method": "rev-vdW-DF2", "program": "VASP 6.6.1", "values": {"formation energy": -0.701}, "volume_above_measured_percent": 0.3}, {"method": "revPBE+D3", "program": "our DFT code", "values": {"formation energy": -0.697}, "volume_above_measured_percent": -4.3, "vCPU_hours": 0.38, "longest_run": "Our DFT code, revPBE+D3 single point with band energies (16 atoms, 24 k-points, bands at 106 k-points): 33 s on 16 vCPUs (Intel Xeon)"}, {"method": "rVV10", "program": "VASP 6.6.1", "values": {"formation energy": -0.702}, "volume_above_measured_percent": 2.6}, {"method": "vdW-DF-cx", "program": "VASP 6.6.1", "values": {"formation energy": -0.691}, "volume_above_measured_percent": -1.5}, {"method": "vdW-DF2", "program": "VASP 6.6.1", "values": {"formation energy": -0.769}, "volume_above_measured_percent": 16.2}, {"method": "vdW-DF3-opt2", "program": "VASP 6.6.1", "values": {"formation energy": -0.698}, "volume_above_measured_percent": -1.4}], "meta-GGAs": [{"method": "LAK", "program": "VASP 6.6.1", "caution": "Some of these results are doubtful; see the notes after them.", "values": {"formation energy": -0.804}, "volume_above_measured_percent": 10.3, "notes_on_the_results": {"notes": ["Its relaxation moved far from the starting structure, so its bonding may differ from the real crystal's."]}}, {"method": "MS2", "program": "VASP 6.6.1", "caution": "Some of these results are doubtful; see the notes after them.", "values": {"formation energy": -0.736}, "volume_above_measured_percent": 7.8, "notes_on_the_results": {"notes": ["Its relaxation moved far from the starting structure, so its bonding may differ from the real crystal's."]}}, {"method": "r²SCAN", "program": "our DFT code", "values": {"formation energy": -0.82, "cohesive energy": 2.93}, "volume_above_measured_percent": 3.5, "vCPU_hours": 0.46, "longest_run": "Our DFT code, r²SCAN relaxation (16 atoms, 24 k-points, 9 steps): 27 s on 16 vCPUs (Intel Xeon)"}, {"method": "r²SCAN", "program": "VASP 6.6.1", "values": {"formation energy": -0.819, "cohesive energy": 2.93}, "volume_above_measured_percent": 3.6}, {"method": "r²SCAN", "program": "ABINIT 10.8.3", "values": {"formation energy": -0.817}, "volume_above_measured_percent": 3.8}, {"method": "r²SCAN+D3", "program": "our DFT code", "values": {"formation energy": -0.827}, "volume_above_measured_percent": -0.9, "vCPU_hours": 0.42, "longest_run": "Our DFT code, r²SCAN+D3 single point with band energies (16 atoms, 24 k-points, bands at 108 k-points): 20 s on 16 vCPUs (Intel Xeon)"}, {"method": "r²SCAN+D4", "program": "our DFT code", "values": {"formation energy": -0.804}, "volume_above_measured_percent": 0.6, "vCPU_hours": 0.64, "longest_run": "Our DFT code, r²SCAN+D4 single point (16 atoms, 24 k-points, spin-polarised): 23 s on 16 vCPUs (Intel Xeon)"}, {"method": "r²SCAN+rVV10", "program": "our DFT code", "values": {"formation energy": -0.814, "cohesive energy": 3.09}, "volume_above_measured_percent": -0.8, "vCPU_hours": 0.51, "H100_GPU_hours": 0.00087, "longest_run": "Our DFT code, r²SCAN+rVV10 single point with band energies (16 atoms, 24 k-points, bands at 108 k-points): 2.2 min on 4 vCPUs (Intel Xeon Platinum 8259CL)"}, {"method": "r²SCAN-L", "program": "VASP 6.6.1", "notes": ["In our tests this functional took one or more elements, which it isn't run on, to energies that seem too low by over 0.1 eV per atom. A compound could do the same."], "values": {"formation energy": -0.788}, "volume_above_measured_percent": 2.9}, {"method": "SCAN", "program": "VASP 6.6.1", "values": {"formation energy": -0.761}, "volume_above_measured_percent": 1.9}, {"method": "r²SCAN+rVV10, corrected for spin–orbit coupling", "program": "our DFT code", "structure_from": "r²SCAN+rVV10", "spin_orbit_shift_from": {"formation energy": "r²SCAN+rVV10+SOC in our DFT code"}, "values": {"formation energy": -0.81}, "vCPU_hours": 0.12, "longest_run": "Our DFT code, r²SCAN+rVV10+SOC single point with band energies (16 atoms, 18 k-points, bands at 15 k-points): 1.8 min on 4 vCPUs (Intel Xeon Platinum 8375C)"}, {"method": "r²SCAN, corrected for spin–orbit coupling", "program": "our DFT code", "structure_from": "r²SCAN", "spin_orbit_shift_from": {"formation energy": "r²SCAN+SOC in our DFT code"}, "values": {"formation energy": -0.815}, "vCPU_hours": 0.11, "longest_run": "Our DFT code, r²SCAN+SOC single point with band energies (16 atoms, 18 k-points, bands at 11 k-points): 25 s on 16 vCPUs (Intel Xeon)"}], "hybrid functionals": [{"method": "HSE06", "program": "our DFT code", "values": {"formation energy": -0.766}, "volume_above_measured_percent": 10.9, "vCPU_hours": 3.5, "longest_run": "Our DFT code, HSE06 relaxation (16 atoms, 18 k-points, 11 steps): 4.4 min on 32 vCPUs (Intel Xeon)"}, {"method": "HSE06", "program": "VASP 6.6.1", "caution": "Some of these results are doubtful; see the notes after them.", "values": {"formation energy": -0.768}, "volume_above_measured_percent": 11.4, "notes_on_the_results": {"notes": ["Its relaxation moved far from the starting structure, so its bonding may differ from the real crystal's."]}}, {"method": "HSE06+D3", "program": "our DFT code", "values": {"formation energy": -0.79}, "volume_above_measured_percent": -6.7, "vCPU_hours": 1.7, "longest_run": "Our DFT code, HSE06+D3 relaxation (16 atoms, 18 k-points, 7 steps): 1.9 min on 16 vCPUs (Intel Xeon)"}, {"method": "HSEsol", "program": "our DFT code", "values": {"formation energy": -0.754}, "volume_above_measured_percent": -1.2, "vCPU_hours": 4.6, "longest_run": "Our DFT code, HSEsol relaxation (16 atoms, 18 k-points, 6 steps): 5.5 min on 32 vCPUs (AMD EPYC)"}, {"method": "PBE0", "program": "our DFT code", "values": {"formation energy": -0.777}, "volume_above_measured_percent": 10.6, "vCPU_hours": 2.6, "longest_run": "Our DFT code, PBE0 relaxation (16 atoms, 18 k-points, 12 steps): 2.2 min on 32 vCPUs (AMD EPYC)"}, {"method": "r²SCAN0", "program": "our DFT code", "values": {"formation energy": -0.845}, "volume_above_measured_percent": 2.6, "vCPU_hours": 1.7, "longest_run": "Our DFT code, r²SCAN0 relaxation (16 atoms, 18 k-points, 6 steps): 66 s on 32 vCPUs (AMD EPYC)"}, {"method": "r²SCANh", "program": "our DFT code", "values": {"formation energy": -0.83}, "volume_above_measured_percent": 3.0, "vCPU_hours": 1.6, "longest_run": "Our DFT code, r²SCANh relaxation (16 atoms, 18 k-points, 5 steps): 56 s on 32 vCPUs (AMD EPYC)"}, {"method": "HSE06, corrected for spin–orbit coupling", "program": "our DFT code", "structure_from": "HSE06", "spin_orbit_shift_from": {"formation energy": "r²SCAN+SOC in our DFT code"}, "values": {"formation energy": -0.761}, "vCPU_hours": 1.2, "longest_run": "Our DFT code, HSE06+SOC single point with band energies (16 atoms, 9 k-points, bands at 2 k-points): 2.0 min on 32 vCPUs (Intel Xeon)"}]}, "without_a_value": [{"methods": ["B3LYP in our DFT code"], "why": "It ran, and gave no value of this that we count. Its report says: Elemental Sb couldn't be calculated in B3LYP, so there is no formation energy."}, {"methods": ["OFR2 in VASP"], "why": "Our set-up doesn't run it."}], "notes_on_the_results": {"notes_on_several_methods": [{"methods": ["AM05", "BLYP", "PBE", "revPBE", "RPBE", "BEEF-vdW", "vdW-DF2", "HSE06 in our DFT code", "PBE0", "HSE06, corrected for spin–orbit coupling"], "note": "Its relaxed structure has space group P2/c."}]}}